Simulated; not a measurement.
{"formula": "TaCl5", "space_group": "C2/m", "property": "relaxed structure and ground state", "method": {"name": "r²SCAN+rVV10", "program": "dft", "spin_orbit_shift_from": {"band gap": "r²SCAN+rVV10+SOC", "formation energy": "r²SCAN+rVV10+SOC"}, "in_general": "The crystal is relaxed with density functional theory in a plane-wave PAW code, using r²SCAN+rVV10, with spin. That is r²SCAN, a meta-GGA functional, with the nonlocal rVV10 term for dispersion forces. DFT starts from a learned potential's guess (PET-MAD or PET-OMat) where that lies near the starting structure, and from the starting structure too where the guess goes far. A few collinear magnetic orders are tried wherever a moment survives, and the relaxation keeps the starting symmetry unless such an order lowers it. All this is at 0 K, for perfectly ordered crystals, without zero-point energy, spin–orbit coupling or a Hubbard U."}, "structure": {"cell": {"a": 18.263, "b": 17.723, "c": 5.802, "beta": 90.51}, "sites": [["Ta", "4g", 0, 0.1108, 0], ["Ta", "8j", 0.1668, 0.3891, 0.4843], ["Cl", "4i", 0.0521, 0, 0.228], ["Cl", "4i", 0.2812, 0, 0.7406], ["Cl", "4i", 0.3854, 0, 0.2913], ["Cl", "8j", 0.0559, 0.1922, 0.2443], ["Cl", "8j", 0.0647, 0.4019, 0.2489], ["Cl", "8j", 0.1021, 0.0979, 0.7707], ["Cl", "8j", 0.1109, 0.308, 0.7269], ["Cl", "8j", 0.2226, 0.3079, 0.2422], ["Cl", "8j", 0.2311, 0.0979, 0.2809]], "relaxed_in": "r²SCAN+rVV10", "starting_structure": "a measured one from the Crystallography Open Database", "before_relaxation": {"space_group": "C2/m", "cell": {"a": 18.278, "b": 17.766, "c": 5.85, "beta": 90.62}, "sites": [["Ta", "4g", 0, 0.1106, 0], ["Ta", "8j", 0.1667, 0.3893, 0.4772], ["Cl", "4i", 0.052, 0, 0.225], ["Cl", "4i", 0.2806, 0, 0.7446], ["Cl", "4i", 0.3858, 0, 0.3014], ["Cl", "8j", 0.056, 0.1915, 0.2408], ["Cl", "8j", 0.0651, 0.4019, 0.244], ["Cl", "8j", 0.1021, 0.0974, 0.7735], ["Cl", "8j", 0.1109, 0.3089, 0.7155], ["Cl", "8j", 0.2226, 0.3087, 0.2389], ["Cl", "8j", 0.2316, 0.0976, 0.2893]]}}, "values": {"volume_Å3_per_atom": 26.08, "density_g_per_cm3": 3.8, "formation_energy_eV_per_atom": -1.654, "cohesive_energy_eV_per_atom": 4.14, "band_gap_eV": 3.04, "least_direct_gap_eV": 3.06, "formation_energy_with_spin_orbit_eV_per_atom": -1.652, "band_gap_with_spin_orbit_eV": 2.98, "magnetic_order": "none"}, "measured": ["Measured at 193 K: a = 18.278 Å, b = 17.766 Å, c = 5.850 Å and β = 90.62° (Rabe and Müller, Zeitschrift für Kristallographie - New Crystal Structures 215, 1, 2000; COD 8101222). The relaxed volume is 1.1% smaller. In the measured cell, the relaxed fractional coordinates put every atom within 0.07 Å of its measured place."], "notes_on_the_results": {"notes": ["Relaxed TaCl₅: space group C2/m, 36 atoms in the primitive cell, 26.08 Å³ per atom, 3.80 g/cm³", "Neighbours: Ta1 and Ta2 have 6 Cl at 2.26 to 2.55 Å [TaCl₆ octahedron, uneven bonds, angles 79 to 101°]. Cl1, Cl2 and Cl3 have 2 Ta at 2.55 Å (101° apart). Cl4, Cl5, Cl6, Cl7, Cl8 and Cl9 have 1 Ta at 2.26 to 2.31 Å. The shortest Ta–Ta distance is 3.93 Å.", "The strongest bonds, judged by their lengths, form separate Ta₂Cl₁₀ groups, and the shortest contact between those is Cl–Cl at 3.56 Å.", "Formation energy: −1.654 eV per atom, from bcc Ta (space group Im-3m) and Cl₂ molecules.", "Cohesive energy: 4.14 eV per atom, from free atoms. The elements' own are Ta 8.34, Cl 1.31. The calculated values leave out spin–orbit coupling, which lowers the cohesive energy of this crystal by 0.11 eV per atom, to 4.03. That estimate combines the change in its formation energy with those in the elements' own cohesive energies.", "Magnetism: no moments survive from a start with parallel spins.", "Band gap (r²SCAN+rVV10): 3.04 eV, indirect, from Γ to the zone-boundary point k = (1, 0, 0). The least direct gap is 3.06 eV, at Γ. Here k is in the reciprocal axes of the conventional cell.", "Band gap in r²SCAN+rVV10, with spin–orbit coupling: 2.98 eV, against 3.04 eV without it. With it the least direct gap is 2.99 eV.", "In r²SCAN+rVV10 the coupling raises the formation energy by 0.002 eV per atom, to −1.652."]}, "run_times": {"this_calculation": ["The learned potential PET-MAD, first guess at the structure, which DFT may not use (36 atoms): 17 s on 4 vCPUs (AMD EPYC).", "r²SCAN+rVV10 single point (36 atoms, 12 k-points, spin-polarised): 13 s on 16 vCPUs (AMD EPYC).", "r²SCAN+rVV10 single point (36 atoms, 8 k-points): 14 s on 4 vCPUs (AMD EPYC).", "r²SCAN+rVV10 relaxation, 2 runs (36 atoms): 14 s (12 k-points, 7 steps) and 14 s (48 k-points, 2 steps) on 16 vCPUs (AMD EPYC).", "r²SCAN+rVV10 single point with band energies, 3 runs (36 atoms, 12 k-points): from 15 s (bands at 17 k-points) to 19 s (bands at 20 k-points) on 16 vCPUs (AMD EPYC), summing to 53 s.", "r²SCAN+rVV10+SOC single point with band energies (36 atoms, 8 k-points, bands at 11 k-points): 21 s on 16 vCPUs (AMD EPYC).", "Together these used 33 vCPU-minutes."]}}